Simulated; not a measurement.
{"formula": "Hf2SiP3", "space_group": "P-4m2", "property": "optical response and colour of a metal", "method": {"name": "r²SCAN", "program": "dft", "known_error": "In our tests on 21 metals, its reflectance near 633 nm missed the measured one by 4 percentage points in the median, but by 19 to 28 in copper, TiN and AuAl₂, and in an earlier test by 38 in VN."}, "notes": ["The spectrum is that of independent particles, without local fields or spin–orbit coupling. The free electrons' damping isn't calculated, but taken as 0.1 eV. The transitions between bands are smeared by 0.1 eV, and their lifetimes, which would smooth peaks and dips, are left out.", "A reflectance is a flat surface's at normal incidence, and the colour is that of its mirror reflection in daylight. They and ε are means over polarisations. The film is free-standing and has that mean ε, and the sunlight is AM1.5G. The sphere is far smaller than the wavelength, and a value for a range is a mean over photon energy. The dip is the lowest clear local minimum from 390 to 750 nm, and its place is only rough.", "The lowest plasmon is taken as the first energy at which ε₁ rises through zero with an ε₂ under 2, or under 5 if that zero is sharp. The strongest peak of energy loss can lie far higher. Over 8 eV ε₁ often grazes zero, so the plasmon can be many eV wide, and another zero could have counted. Its energy hasn't been tested against measurement."], "values": {"unscreened_plasma_energy_of_free_electrons_eV": 4.13, "least_unscreened_plasma_energy_over_polarisations_eV": 1.92, "polarisation_of_plasmon_and_onset": "across c", "lowest_plasmon_eV": 20.06, "interband_onset_eV": null, "reflectance_percent": {"450 nm": 47, "550 nm": 47, "633 nm": 44, "650 nm": 43}, "permittivity_at_633_nm": {"ε1": 11, "ε2": 15}, "dip_in_reflectance": {"wavelength_nm": 690, "reflectance_percent": 43}, "interband_ε2": {"0.5 eV": 37, "0.75 eV": 19, "1 eV": 22, "1.25 eV": 17, "1.5 eV": 16, "2 eV": 15, "3 eV": 17, "5 eV": 15}, "colour_CIELAB": {"L*": 74, "a*": -2, "b*": -1, "C*": 2}, "sunlight_absorbed_by_an_opaque_piece_percent": 49, "daylight_through_a_10_nm_film_percent": 25, "width_of_hyperbolic_range_eV": 0.0, "absorption_of_a_small_sphere_in_water_um2_per_um3": {"400 to 700 nm": 10, "700 to 1350 nm": 5.7}, "mean_interband_ε2_from_800_to_2500_nm": 20}, "structure": {"cell": {"a": 3.504, "c": 8.009}, "sites": [["Hf", "2g", 0, 0.5, 0.2691], ["Si", "1a", 0, 0, 0], ["P", "1b", 0.5, 0.5, 0], ["P", "2g", 0, 0.5, 0.6117]], "relaxed_in": "r²SCAN", "starting_structure": "a guess, made by putting other elements into another crystal's structure, and relaxing or resizing it with learned potentials"}, "ground_state": {"method": "r²SCAN", "program": "dft", "energy_above_hull_meV_per_atom": 85, "magnetic_order": "none"}, "notes_on_the_results": {"notes": ["The free electrons' plasma energy is 4.13 eV (4.9 across c and 1.9 along c). The plasmon is given for light polarised across c, where the crystal conducts best. That polarisation's ε₁ first rises through zero at 1.64 eV, but with an ε₂ of 15 that is too damped to count as a plasmon. The lowest zero that is sharp, or has little loss, is the plasmon at 20.06 eV.", "Up to 8 eV, the mean ε₂ of the transitions between bands has a local peak of 18 at 3.2 eV. For light polarised across c, the ε₂ of the transitions between bands is already over 1 at 0.3 eV, the lowest energy that is looked at, so no onset is given. A clear window, in which it stays under 1 just above the plasmon, is looked for only where the plasmon lies under 5 eV.", "Between 0.5 and 5 eV, a small sphere of it in water absorbs with its most prominent peak at 1.68 eV, where its cross-section for each volume is 8.8 μm² per μm³ and ε is 1.3 + 14i for the polarisation that absorbs most. By 5 eV that cross-section has risen further, to 33. The sphere's plasmon needs ε₁ near −3.5 and a small ε₂.", "From 0.52 eV to 1.64 eV, ε₁ is negative for one polarisation and positive for another, and that is the widest of several such stretches. But to count as hyperbolic it has to be larger in size than ε₂ in both, and no such range is 0.05 eV wide. Within that stretch it comes nearest at 0.79 eV, where ε is −19 + 27i across c and 9.9 + 14i along c."]}, "run_times": {"this_property": ["r²SCAN single point with independent-particle optics (6 atoms, 576 k-points, 76 bands, k·p interpolation between the k-points): 43 s on 4 vCPUs (AMD EPYC)."]}}